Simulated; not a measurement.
{"formula": "CuAlS2", "space_group": "P-4m2", "property": "point defect", "of": {"defect": "S vacancy"}, "method": {"name": "DD-RSH-CAM supercell at one k-point, with the atoms held where r²SCAN left them after a search in PBEsol, and corrected for its size", "program": "VASP 6.6.1, with our DFT code for the band gap and the permittivities, and pydefect 0.10.1 for the correction", "known_error": "Seven anion vacancies' levels were 0.2 eV from measured ones on average."}, "notes": ["Charges from +2 to −4 were calculated, in a supercell of 48 atoms whose images lie 9.9 Å apart. There, at one mean-value k-point, away from Γ, VASP relaxed 19 defect structures with PBEsol, and then, with r²SCAN, the best at each charge that the defect held. A relaxation stops, often at its first step in the second functional, once it is predicted to gain under 4 meV more in the first or 8 meV in the second, and that gain is counted. One that runs out of steps may have up to 50 meV left. The size correction (after Kumagai and Oba) uses a static permittivity of 7.7 to 8.2 by axis.", "Only the nearest neighbours are listed, so longer bonds may be left out.", "The remaining notes are on the crystal's structure and ground state.", "r²SCAN puts Cu's and Ag's filled d levels too high, so such a compound's gap is typically 0.6 to 1.1 eV too narrow, and can close."], "values": {"host_band_gap_eV": 3.51, "stable_charges": [2, 0, -1], "transition_levels": [{"charges": "+2/0", "above_valence_band_eV": 0.82, "below_conduction_band_eV": 2.68}, {"charges": "0/-1", "above_valence_band_eV": 2.32, "below_conduction_band_eV": 1.19}]}, "structure": {"cell": {"a": 3.709, "c": 5.326}, "sites": [["Cu", "1a", 0, 0, 0], ["Al", "1c", 0.5, 0.5, 0.5], ["S", "2g", 0, 0.5, 0.2529]], "relaxed_in": "r²SCAN", "starting_structure": "a calculated one from the Open Quantum Materials Database"}, "ground_state": {"method": "r²SCAN", "program": "our DFT code", "energy_above_hull_meV_per_atom": 13, "magnetic_order": "none"}, "notes_on_the_results": {"notes": ["VASP then ran DD-RSH-CAM on six of the defect's structures and on the perfect cell, with the atoms held. Those are the states that were stable in r²SCAN or might become so, and the hybrid hasn't tested any other charge. The valence-band top is the perfect cell's highest level, moved by r²SCAN's step from its k-point to the true top, and the gap of 3.5 eV is DD-RSH-CAM's by our DFT code. DD-RSH-CAM's share of exact exchange falls from 100% at short range to 17% at long range, which is the inverse of the crystal's electronic permittivity, and is half way between at 0.4 Å. In our tests DD-RSH-CAM gives Cu₂O its measured gap, but makes those of CuCl, CuBr and CuI 0.5 to 0.8 eV too wide.", "As the Fermi level rises through the gap, the defect's charge goes from +2 to 0, then −1. (+2/0) lies 0.82 eV above the valence-band top and 2.68 eV below the conduction-band bottom. It takes more than one electron at once (negative U), and there the charge +1 lies 1.27 eV higher. (0/−1) lies 2.32 eV above the valence-band top and 1.19 eV below the conduction-band bottom.", "Counting from the valence-band top, the study from r²SCAN's energies, in HSE06's gap of 2.8 eV, has (+2/0) at 0.39 eV; (0/−1) at 1.74 eV. That puts (+2/0) 2.37 eV and (0/−1) 1.02 eV below HSE06's conduction-band bottom.", "At a charge of +2, one Al atom nearby moves 1.0 Å away from the site, and then has 3 S at 2.22 Å, while one other Al atom moves 1.0 Å away from the site. At a charge of 0, its 2 nearest Al (at first 2.27 Å away) move about 0.25 Å inwards, and its 2 nearest Cu (at first 2.29 Å away) move about 0.8 Å inwards. At a charge of −1, with one unpaired electron and 64% of the atoms' spin on two Al and two Cu, one Cu atom nearby moves 1.1 Å towards the site, and then has 1 Cu at 2.38 Å, 2 S at 2.38 to 2.84 Å and 2 Al at 2.59 to 2.62 Å, while one other Cu atom moves 1.1 Å towards the site.", "The remaining notes are on the crystal's structure and ground state.", "The crystal lies 13 meV per atom above another structure of this formula, a measured one (COD 9009930) in space group I-42d."]}, "run_times": {"this_property": ["Our DFT code, r²SCAN DFPT permittivity and Born charges with their ground state (4 atoms, 192 k-points, further k-points of its own for the field's response): 20 s on 4 vCPUs (AMD EPYC).", "Our DFT code, RPA@r²SCAN dielectric matrix at one q-point with its ground state (4 atoms, 8 k-points, 658 empty bands, 150 eV screening cutoff): 7 s on 4 vCPUs (AMD EPYC).", "Our DFT code, DD-RSH-CAM single point (4 atoms, 108 k-points): 7 s on 16 vCPUs (AMD EPYC).", "Our DFT code, DD-RSH-CAM's screened stand-in single point with band energies (4 atoms, 108 k-points, bands at 1 k-point): 15 s on 16 vCPUs (AMD EPYC).", "Our DFT code, r²SCAN single point (4 atoms, 108 k-points): 5 s on 4 vCPUs (AMD EPYC).", "Our DFT code, HSE06 single point with band energies (4 atoms, 108 k-points, bands at 1 k-point): 11 s on 16 vCPUs (AMD EPYC).", "Our DFT code, r²SCAN single point with band energies (4 atoms, 256 k-points, bands at 4 k-points): 6 s on 4 vCPUs (AMD EPYC).", "Our DFT code, r²SCAN DFPT Γ-point phonons, permittivity and Born charges with their ground state (4 atoms, 192 k-points, further k-points of its own for the field's response): 41 s on 4 vCPUs (AMD EPYC).", "pydefect, finite-size charge corrections, 27 runs: 1 to 3 s each on 4 vCPUs (Intel Xeon), summing to 54 s.", "Its runs, timed or not, include those on the perfect crystal, and the semilocal search for the defect's structures."]}}